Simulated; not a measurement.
{"formula": "Li4SnSe4", "space_group": "Pnma", "property": "orbital make-up of the electronic states", "method": {"name": "r²SCAN, with Löwdin's projections of the states", "program": "our DFT code", "known_error": "In our tests on 61 crystals, our DFT code and VASP agreed within 0.05 eV on a centre and 1 point on a share nine times in ten, but another choice of orbitals often changes a share by 10 to 60% of itself, and typically moves a centre by 0.1 eV, or by 0.3 for an early metal's d and 0.7 for a metal's p."}, "notes": ["Our DFT code projects the states on free atoms' orbitals, made orthogonal by Löwdin's method, and our own script averages over energy, so counts and shares are approximate.", "A shell's centre is the mean energy of the middle 80% of its filled states, over all its element's atoms, and its marks are the means around their 10% and 90% points. Its count includes its share of the bonds, so a formally empty shell has one too.", "Energies are from the valence-band top, and states are counted down to −17 eV. A shell may have gaps between its marks, so its centre is a mean and needn't be a level. Weight in a distant band can pull a mark far out, and the centre too.", "The shares of the highest filled and the lowest empty state are means over any states that are degenerate with them. Those within 0.3 eV can differ, since a flatter band nearby can outweigh that state.", "The rest of the states lies in shells that aren't named, such as most elements' outer s, or in no orbital, as between the atoms. Most metals' empty p shells aren't projected on, so their neighbours' counts and shares take in part of that weight.", "These states are calculated without spin–orbit coupling, which would split Se 4p and Sn 5p.", "The remaining notes are on the crystal's structure and ground state.", "The gap in r²SCAN is typically 20 to 30% too narrow, by our tests."], "caution": "The crystal's structure or ground state is in some doubt; see the notes after the results.", "structure": {"cell": {"a": 14.972, "b": 8.291, "c": 6.67}, "sites": [["Li", "4a", 0, 0, 0], ["Li", "4c", 0.0879, 0.25, 0.3782], ["Li", "8d", 0.1767, 0.5043, 0.8218], ["Sn", "4c", 0.4081, 0.25, 0.857], ["Se", "4c", 0.0692, 0.25, 0.7697], ["Se", "4c", 0.4174, 0.25, 0.2357], ["Se", "8d", 0.1607, 0.0027, 0.2141]], "relaxed_in": "r²SCAN", "starting_structure": "a measured one from the Crystallography Open Database"}, "values": {"filled_shells": {"Sn 5s": {"electrons_per_atom": 1.2, "centre_eV": -7.5, "lower_mark_eV": -12.6, "upper_mark_eV": -6.1}, "Sn 5p": {"electrons_per_atom": 2.1, "centre_eV": null, "lower_mark_eV": null, "upper_mark_eV": -2.0}, "Se 4p": {"electrons_per_atom": 5.0, "centre_eV": -1.48, "lower_mark_eV": -3.4, "upper_mark_eV": -0.4}}, "shares_within_0.3_eV_of_the_valence_band_top_percent": {"Se 4p": 97, "the rest": 2}, "shares_within_0.3_eV_of_the_conduction_band_bottom_percent": {"Se 4p": 51, "Sn 5s": 32, "Sn 5p": 1, "the rest": 16}, "shares_of_the_highest_filled_state_percent": {"Se 4p": 97, "the rest": 2}, "shares_of_the_lowest_empty_state_percent": {"Se 4p": 50, "Sn 5s": 36, "the rest": 14}}, "ground_state": {"method": "r²SCAN", "program": "our DFT code", "energy_above_hull_meV_per_atom": 0, "magnetic_order": "none"}, "notes_on_the_results": {"notes": ["Part of Sn 5p lies far down, among the s bands, which pull its lower mark down to −11.8 eV, and can pull its centre too, which comes out at −4.57 eV, so neither is given as a value.", "The remaining notes are on the crystal's structure and ground state.", "Learned potentials relaxed some other structures of this formula and put them higher, and DFT didn't calculate them, so one may still be lower."]}, "run_times": {"this_property": ["Our DFT code, r²SCAN single point with density of states (36 atoms, 36 k-points, 252-point k-mesh for the density of states): 93 s on 16 vCPUs (AMD EPYC)."]}}